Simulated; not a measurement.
{"formula": "WS2", "space_group": "P-6m2", "property": "electronic permittivity and Born charges", "method": {"name": "HSE06 perturbation theory, with the ions held, on the structure from r²SCAN+rVV10", "program": "dft", "known_error": "In our tests of HSE06 on 19 crystals without moments, the electronic permittivity was typically 2% from the measured one, and at worst 35% too low."}, "notes": ["Those differ slightly, which adds to the error of any difference between the runs, and can by itself fail a check.", "The indices and the reflectance, at normal incidence, hold well below the gap and above the vibrations, and the polarisability is by Clausius and Mossotti's relation. A single permittivity is a mean over directions, and the single index and the reflectance follow from the mean electronic permittivity. The principal indices are listed lowest first, and the birefringence is their spread.", "Tensors have x along a and y in the plane of a and b, and a Born tensor is that of the atom at its site's listed position, with a row for each direction of the field. An element's sites are numbered in the structure's order.", "The structure's stability wasn't tested in HSE06.", "The values leave out spin–orbit coupling.", "The remaining notes are on the crystal's structure and ground state.", "The gap in r²SCAN+rVV10 is typically 20 to 30% too narrow, by our tests."], "caution": "Some of these results are doubtful; see the notes after them.", "values": {"electronic_permittivity": 9.8, "refractive_index": 3.13, "principal_refractive_indices": [2.146, 3.52, 3.52], "birefringence": 1.375, "reflectance_below_the_gap": 0.266, "electronic_polarisability_Å3_per_formula_unit": 9.97, "electronic_permittivity_tensor": [[12.4, 0, 0], [0, 12.4, 0], [0, 0, 4.6]], "born_charges_e": [{"site": "W1", "mean": -0.43, "tensor": [[-0.52, 0, 0], [0, -0.52, 0], [0, 0, -0.27]]}, {"site": "W2", "mean": -0.41, "tensor": [[-0.5, 0, 0], [0, -0.5, 0], [0, 0, -0.24]]}, {"site": "S1", "mean": 0.21, "tensor": [[0.25, 0, 0], [0, 0.25, 0], [0, 0, 0.13]]}, {"site": "S2", "mean": 0.2, "tensor": [[0.25, 0, 0], [0, 0.25, 0], [0, 0, 0.11]]}, {"site": "S3", "mean": 0.22, "tensor": [[0.26, 0, 0], [0, 0.26, 0], [0, 0, 0.13]]}]}, "measured": ["Measured on WS2 (3R, R3m): electronic permittivity 6.8 (along c, from reflectance at 0.83 um, at liquid-nitrogen temperature).", "Measured on WS2 (3R, R3m): electronic permittivity 6.8 (along c, 77 K, derived from reflectance at 0.83 um, liquid-nitrogen temperature).", "Measured on WS2 (P63/mmc): refractive index 3.75 (at 1550 nm, in the basal plane, spectroscopic ellipsometry).", "Measured on WS2 (P63/mmc): size of the birefringence 1.31 (roughly, optically negative, for light of 1,550 nm, by spectroscopic ellipsometry, on exfoliated multilayer flakes)."], "structure": {"cell": {"a": 3.169, "c": 19.319}, "sites": [["W", "1a", 0, 0, 0], ["W", "2h", "1/3", "2/3", 0.3233], ["S", "2g", 0, 0, 0.2424], ["S", "2g", 0, 0, 0.4042], ["S", "2h", "1/3", "2/3", 0.0809]], "relaxed_in": "r²SCAN+rVV10", "starting_structure": "a calculated one from the Alexandria database"}, "ground_state": {"method": "r²SCAN+rVV10", "program": "dft", "energy_above_hull_meV_per_atom": 8, "magnetic_order": "none"}, "notes_on_the_results": {"notes": ["The field's k-mesh was a little too coarse. So HSE06's response is corrected by two thirds of the change that r²SCAN shows from that mesh to a converged one, since HSE06's electronic permittivity changed by about that share in our tests. Uncorrected, the mean electronic permittivity is 9.66.", "Where the gap without exact exchange is narrow or closed, as it is here, HSE06's electronic permittivity can be far off.", "The remaining notes are on the crystal's structure and ground state.", "In a separate calculation of its elastic constants at 0 K, a strain lowered the structure's energy, so it came out mechanically unstable. These values are for it undistorted.", "The crystal lies 8 meV per atom above another structure of this formula, a measured one (COD 9012191) in space group P6_3/mmc."]}, "run_times": {"this_property": ["HSE06 single point (9 atoms, 36 k-points): 8 s on 16 vCPUs (AMD EPYC).", "HSE06 DFPT permittivity and Born charges with their ground state (9 atoms, 36 k-points): 2.8 min on 16 vCPUs (AMD EPYC).", "r²SCAN DFPT permittivity and Born charges with their ground state (9 atoms, 36 k-points): 39 s on 4 vCPUs (AMD EPYC).", "r²SCAN DFPT permittivity and Born charges with their ground state (9 atoms, 162 k-points, further k-points of its own for the field's response): 20 s on 16 vCPUs (AMD EPYC).", "Together these used 55 vCPU-minutes."]}}